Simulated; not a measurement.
{"formula": "Ag2AlCr2S6", "space_group": "C2/m", "property": "altermagnetism and spin splitting", "method": {"name": "r²SCAN", "program": "dft", "known_error": "Its classing of a given order agreed with a second analysis for all 137 antiferromagnets in our tests, so it is as sure as the calculated order and structure."}, "notes": ["These values belong to the calculated collinear order, which may well not be the real one, and another order would have others.", "The remaining notes are on the crystal's structure and ground state.", "r²SCAN can give a metal moments that are too large, or that the real one lacks, and can choose the wrong order."], "caution": "The crystal's structure or ground state is in some doubt; see the notes after the results.", "values": {"is_altermagnet": false, "largest_spin_moment_within_a_sphere_μB": 2.48}, "structure": {"cell": {"a": 6.083, "b": 10.142, "c": 7.535, "beta": 105.76}, "sites": [["Ag", "4g", 0, 0.1671, 0], ["Al", "2c", 0, 0, 0.5], ["Cr", "4h", 0, 0.3496, 0.5], ["S", "4i", 0.3915, 0, 0.6934], ["S", "8j", 0.1083, 0.1694, 0.3251]], "relaxed_in": "r²SCAN", "starting_structure": "a calculated one from the Alexandria database"}, "ground_state": {"method": "r²SCAN", "program": "dft", "energy_above_hull_meV_per_atom": 87, "magnetic_order": "antiferromagnetic", "kind_of_order_is_decided_in_this_method": false}, "notes_on_the_results": {"notes": ["In the calculated order, spins are parallel out to 7.09 Å, and opposed in all of the Cr–Cr pairs at 7.53 Å and in all at 7.59 Å. The real crystal's pattern can be another.", "It isn't an altermagnet, since a translation takes one spin's atoms to the other's, which makes the two spins' bands the same at every k-point. None of the orders that were searched is one.", "The remaining notes are on the crystal's structure and ground state.", "The magnetic order is undecided, since the lowest states are too close to rank with confidence.", "The ground state's bands, in r²SCAN, touch or overlap only slightly, and that functional can close a real gap."]}}